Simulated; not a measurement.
{"formula": "AgIrSbO6", "space_group": "P-31c", "property": "electronic permittivity and Born charges", "method": {"name": "HSE06 perturbation theory, with the ions held, on the structure from r²SCAN, in its magnetic order and averaged over that order's domains", "program": "dft", "known_error": "In our tests of HSE06 on 15 magnetic insulators, beside four in which it gave no value or didn't finish, the electronic permittivity was typically 6% from the measured one, and no crystal's mean error was much over 10%, except in two compounds of Eu, whose values were 20 and 51% too high, but no tested crystal had a moment on a 4d or 5d metal."}, "notes": ["HSE06, or a U, can also open a gap in a crystal that is really a metal, and an insulator's response then doesn't apply to it.", "The indices and the reflectance, at normal incidence, hold well below the gap and above the vibrations, and the polarisability is by Clausius and Mossotti's relation. A single permittivity is a mean over directions, and the single index and the reflectance follow from the mean electronic permittivity. The principal indices are listed lowest first, and the birefringence is their spread.", "Tensors have x along a and y in the plane of a and b, and a Born tensor is that of the atom at its site's listed position, with a row for each direction of the field.", "The structure's stability wasn't tested in HSE06.", "The remaining notes are on the crystal's structure and ground state.", "A non-collinear magnetic order, of which none was calculated, may be lower.", "Without a U, r²SCAN can turn an insulating oxide or halide with moments into a metal.", "The magnetic orders were compared without spin–orbit coupling, which is strong on Ir, and can change which is lowest.", "r²SCAN can give a metal moments that are too large, or that the real one lacks, and can choose the wrong order."], "caution": "Some of these results are doubtful; see the notes after them.", "structure": {"cell": {"a": 5.246, "c": 9.572}, "sites": [["Ag", "2b", 0, 0, 0], ["Ir", "2c", "1/3", "2/3", 0.25], ["Sb", "2d", "2/3", "1/3", 0.25], ["O", "12i", 0.0092, 0.3754, 0.1381]], "relaxed_in": "r²SCAN", "starting_structure": "a calculated one from the Alexandria database"}, "values": {"electronic_permittivity": 12.3, "refractive_index": 3.51, "principal_refractive_indices": [3.23, 3.637, 3.637], "birefringence": 0.407, "reflectance_below_the_gap": 0.309, "electronic_polarisability_Å3_per_formula_unit": 21.5, "electronic_permittivity_tensor": [[13.2, 0, 0], [0, 13.2, 0], [0, 0, 10.4]], "born_charges_e": [{"site": "Ag", "mean": 1.01, "tensor": [[1.24, -0.28, 0], [0.28, 1.24, 0], [0, 0, 0.55]]}, {"site": "Ir", "mean": 6.58, "tensor": [[7.22, 0, 0], [0, 7.22, 0], [0, 0, 5.31]]}, {"site": "Sb", "mean": 4.95, "tensor": [[7.35, 0, 0], [0, 7.35, 0], [0, 0, 0.15]]}, {"site": "O", "mean": -2.09, "tensor": [[-2.89, -1.19, -0.19], [-1.6, -2.38, -0.14], [-0.76, -0.9, -1.0]]}]}, "ground_state": {"method": "r²SCAN", "program": "dft", "energy_above_hull_meV_per_atom": 74, "magnetic_order": "antiferromagnetic"}, "notes_on_the_results": {"notes": ["Those differ slightly, which adds to the error of any difference between the runs, and can by itself fail a check.", "The field's first k-mesh was too coarse, so HSE06's response is from a finer one.", "The crystal has no gap in r²SCAN, and a separate run found one of 0.35 eV in HSE06. That gap is without spin–orbit coupling, which could narrow or close it.", "Where the gap without exact exchange is narrow or closed, as it is here, HSE06's electronic permittivity can be far off.", "The remaining notes are on the crystal's structure and ground state.", "In its magnetic order, a distortion strains the crystal by up to 0.3% and shifts atoms by up to 0.02 Å, which is averaged out in the structure that is given."]}, "run_times": {"this_property": ["HSE06 single point (36 atoms, 16 k-points, spin-polarised): 49 s on 16 vCPUs (AMD EPYC).", "HSE06 DFPT permittivity and Born charges with their ground state (36 atoms, 16 k-points, spin-polarised): 74 min on 32 vCPUs (Intel Xeon).", "PBEsol+U single point, 4 runs (36 atoms, 24 k-points, spin-polarised): 30 to 83 s each on 4 vCPUs (Intel Xeon), summing to 3.4 min.", "PBEsol+U single point (36 atoms, 192 k-points, spin-polarised): 41 s on 16 vCPUs (AMD EPYC).", "PBEsol+U search for the lowest filling of the orbitals (36 atoms, 6 k-points, spin-polarised, light settings): 87 s on 4 vCPUs (Intel Xeon).", "PBEsol+U single point with band energies (36 atoms, 192 k-points, bands at 174 k-points, spin-polarised): 97 s on 16 vCPUs (AMD EPYC).", "HSE06 DFPT permittivity and Born charges with their ground state (36 atoms, 64 k-points, further k-points of its own for the field's response, spin-polarised): 4.3 h on 32 vCPUs (Intel Xeon).", "Together these used 179 vCPU-hours."]}}